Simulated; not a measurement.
{"formula": "SnClF", "space_group": "Pnma", "property": "lattice thermal conductivity", "of": {"temperature_K": 600}, "method": {"name": "the phonons' Boltzmann equation with three-phonon, four-phonon and isotope scattering, and wave-like tunnelling between branches, on forces from r²SCAN+rVV10", "program": "The DFT code, phono3py 4.13 and FourPhonon 1.3, with our own scripts for the force constants", "known_error": "In our tests near 300 K, some in PBEsol, crystals that were too anharmonic for this method or had imaginary modes came out at 0.3 to 4 times the measured value."}, "notes": ["Wavevectors q are in the reciprocal axes of the conventional cell.", "The values leave out spin–orbit coupling.", "The remaining notes are on the crystal's structure and ground state.", "The gap of a halide in r²SCAN+rVV10 is typically 25 to 35% too narrow, by our tests."], "caution": "Some of these results are doubtful; see the notes after them.", "structure": {"cell": {"a": 6.039, "b": 4.32, "c": 10.141}, "sites": [["Sn", "4c", 0.2117, 0.25, 0.0893], ["Cl", "4c", 0.3958, 0.25, 0.865], ["F", "4c", 0.3956, 0.25, 0.5224]], "relaxed_in": "r²SCAN+rVV10", "starting_structure": "a measured one from the Crystallography Open Database"}, "values": {"conductivity_W_per_m_K": null}, "ground_state": {"method": "r²SCAN+rVV10", "program": "dft", "energy_above_hull_meV_per_atom": 0, "magnetic_order": "none"}, "notes_on_the_results": {"notes": ["The conductivity isn't settled, since at 600 K the calculated widths of its phonons are on average 48.7% of their frequencies, counting none as over 100%, and we trust this perturbation theory only up to 8%. Without four-phonon scattering, whose calculated rates are unsure once they are so high, the mean width would be 23.7%. The fitted force constants give no imaginary phonon.", "Much of the heat would pass by tunnelling between modes, which this method overestimates in a crystal of weakly bound layers, chains or molecules. The solution itself came to 0.54 W/(m K), as a mean over directions. That and the figures below may be far off, and count as no values. In our tests, crystals that were too anharmonic mostly came out at 0.4 to 0.9 times their measured conductivities, but CuI at 4 times. The force constants were fitted to the forces in 118 randomly displaced supercells, with Born charges found by perturbation theory with r²SCAN.", "By direction, the solution came to 0.46 W/(m K) along a, 0.83 along b and 0.32 along c. The lowest isn't settled, since much of it is tunnelling between modes, which this method overestimates across weakly bound layers or chains. The middle principal value, 0.46, may be too high, since 86% of it is tunnelling between modes, which this method overestimates across weakly bound chains or molecules.", "The heat capacity is 1.85 MJ/(m³ K). In displacements as large as classical thermal motion's, the cubic forces are 30% of the harmonic ones. The strongest bonds set that figure, which says little of a loosely held atom. Over all the modes, most of which carry little heat, the phonons' widths are on average 48.7% of their frequencies, and would be 23.7% without four-phonon scattering. Four-phonon collisions make 45% of the scattering of those that carry the heat.", "Half of the heat is carried by phonons below 51 cm⁻¹, and nine tenths below 280, in a spectrum that reaches 388. Half is carried by free paths of over 0.35 nm, in modes that hold 6.9% of the heat capacity. Half is carried by phonons that are faster than 1.6 km/s, and half by those that live longer than 0.25 ps. These medians follow whichever modes still carry the heat, so more scattering can raise them.", "By frequency, in steps of 50 cm⁻¹ from zero, the shares of the heat are 49, 18, 8, 5, 5, 7 and 5%, with 3% above 350. By branch, counted from the lowest at each wavevector, the first 6 carry 15, 9, 7, 13, 7 and 3%, and the other 30 together 45%.", "These are the 8 modes with the largest shares of the heat on this mesh of 585 wavevectors, each with its number of equivalent wavevectors, its frequency, speed and lifetime, and their joint share: branch 4 at q = (0, 0, 1/5), ×2, 15 cm⁻¹, 2.3 km/s, 8.4 ps, 3.7%; branch 4 at q = (1/9, 0, 1/5), ×4, 21 cm⁻¹, 2.1 km/s, 5.0 ps, 3.0%; branch 1 at q = (0, 1/13, 0), ×2, 10 cm⁻¹, 1.7 km/s, 9.3 ps, 2.0%; branch 1 at q = (1/9, 1/13, 0), ×4, 12 cm⁻¹, 1.5 km/s, 5.0 ps, 1.5%; branch 1 at q = (0, 1/13, 1/5), ×4, 13 cm⁻¹, 1.8 km/s, 3.4 ps, 1.5%; branch 5 at q = (1/9, 1/13, 1/5), ×8, 30 cm⁻¹, 2.6 km/s, 0.82 ps, 1.4%; branch 2 at q = (0, 1/13, 0), ×2, 12 cm⁻¹, 2.0 km/s, 4.1 ps, 1.2%; branch 3 at q = (1/9, 0, 2/5), ×4, 18 cm⁻¹, 1.4 km/s, 4.9 ps, 1.0%. The modes nearest Γ also stand for the longer waves that the mesh misses, so their shares, and those of the lowest frequencies, depend on the mesh. The four-phonon rates are sampled at random, so the lifetime and share of a mode that is scattered mostly that way can be far off.", "It would be 45% higher without four-phonon scattering, the same with one isotope of each element, and 1% lower by relaxation times, which treat every collision as resisting the flow. Tunnelling between modes gives 75% of it, or 0.40 W/(m K), which is left out of the shares of the heat above. In grains of 100 nm, whose walls scatter every phonon, it is 0.53 W/(m K), or 98% as much. That includes 0.40 W/(m K) of tunnelling, which was calculated again with the walls' scattering added to the modes' widths. Of the heat in those grains, tunnelling aside, half is carried below 52 cm⁻¹ and nine tenths below 284, and the lowest three branches carry 32%. Tunnelling isn't calculated again for the mean values without four-phonon scattering and with one isotope of each element, but is held at 0.40 W/(m K).", "By the fitted force constants, the lowest optical mode at Γ is 14 cm⁻¹, moving the atoms mostly along b, with 100% of its kinetic energy on Sn; and the lowest mode of the waves that double the cell, at q = (0, 0, 1/2), is 9 cm⁻¹, moving the atoms mostly along b, with 99% of its kinetic energy on Sn. Under 40 cm⁻¹ the fit can be off by tens of cm⁻¹, and can hide a weak instability. A mode can be low because its atoms are heavy, so these shares needn't show which atom is held most loosely.", "At 600 K its phonons are strongly damped. Heat then also shifts their frequencies, which is left out, and can change the value by a third or more.", "In its harmonic spectrum, by frozen waves, a mode at Γ or on the zone's boundary is too soft, beside the calculation's noise, to be sure of its frequency or that it's real.", "The remaining notes are on the crystal's structure and ground state.", "Learned potentials relaxed some other structures of this formula and put them higher, and DFT didn't calculate them, so one may still be lower."]}, "run_times": {"this_property": ["Drawing of randomly displaced supercells: 1 s on 4 vCPUs (AMD EPYC).", "r²SCAN+rVV10 single point, 90 runs: from 7 s (48 atoms, 4 k-points) to 15 s (60 atoms, 6 k-points) on 16 vCPUs (AMD EPYC), summing to 14 min.", "r²SCAN+rVV10 single point, 32 runs: from 13 s (48 atoms, 2 k-points) to 22 s (60 atoms, 2 k-points) on 4 vCPUs (AMD EPYC), summing to 9.3 min.", "r²SCAN DFPT permittivity and Born charges with their ground state (12 atoms, 36 k-points, further k-points of its own for the field's response): 15 s on 16 vCPUs (AMD EPYC).", "phono3py and FourPhonon, phonon Boltzmann transport with three-phonon scattering and randomly sampled four-phonon processes, after a fit of force constants to given forces (12 atoms, 585 three-phonon q-points): 3.0 min on 16 vCPUs (AMD EPYC).", "Together these used 5.3 vCPU-hours."]}}